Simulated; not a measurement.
{"material": "P-6m2 WC(10-10) on P4/nmm ZrSiSe(001)", "family": "joints between two conductors", "design": {"substrate": "ZrSiSe", "film": "WC", "fit": 1}, "method": "One abrupt interface between two stoichiometric slabs in vacuum, at 0 K, with the film strained to the substrate. Indices are on the axes of each space group's standard setting. Each crystal was relaxed beforehand in r²SCAN+rVV10 in VASP. The learned potential PET-MAD ranked its faces and endings, and with D3 chose the arrangement, and but for magnetic metals and some other magnets set the film's thinning and inner displacements and each slab's far face, which DFT holds as they are. r²SCAN+rVV10 in our DFT code (PAW, 480 eV, dipole correction) relaxed up to 6 Å on each side of the interface, and the same atoms of each slab alone, for up to three pairs of endings. The values are those of the pair with the highest work of separation less the cost of its two cuts, which is the potential's less what the bare slabs gain in DFT.", "check_against_measurements": {"summary": "The works were compared with published values for 30 pairs. The 6 pairs of solid elements, whose values rest on estimated surface energies, were 0.27 J/m² off (root mean square), but the 24 of a metal on a carbide, nitride or boride, mostly measured as liquid drops and then raised by 28% (the median by which the solid metals' calculated surface energies exceed their liquids' measured surface tensions), were 1.3 J/m² too high on average, and their differences hardly beat predicting none (1.15 against 1.26 J/m²). The work functions of 41 faces, nearly all of elements, were 0.31 eV off, and 0.11 eV too low on average. Works between other compounds, and the distance, are unchecked. About a fifth of the library was added after this comparison: most of its magnets, ordered alloys and semimetals, every crystal of over 24 atoms, and those with Pr, Nd or a noble gas.", "properties": {"work of separation": {"bar": "missed, with an error in a change of 1.18 J/m², against a bar of 0.45 and 1.44 for predicting no change", "least_change_taken_as_resolved": "1.45 J/m²"}, "contact potential": {"bar": "missed, with an error in a change of 0.41 eV, against a bar of 0.30 and 0.82 for predicting no change", "least_change_taken_as_resolved": "0.45 eV"}}}, "warnings": ["Nothing tests how far the two crystals would react in time, or whether this interface could be grown. Other faces, endings or oxygen contents can give very different values."], "caution": "Some of these results are doubtful; see the notes after them.", "substrate": {"formula": "ZrSiSe", "space_group": "P4/nmm", "lattice_lengths_A": [3.61, 3.61, 8.538], "face": "(001)", "cells_in_the_ending": 1, "outer_planes_before_relaxing": "Se, Zr at 1.0 Å", "on_the_relaxed_bare_face": "each element's outermost atom lies at a depth of 0.0 Å for Se, 1.1 Å for Zr and 3.3 Å for Si", "bare_work_function_eV": 4.92}, "film": {"formula": "WC", "space_group": "P-6m2", "lattice_lengths_A": [2.905, 2.905, 2.833], "face": "(10-10)", "cells_in_the_ending": 1, "outer_planes_before_relaxing": "C, W at 0.8 Å, C at 2.5 Å", "on_the_relaxed_bare_face": "each element's outermost atom lies at a depth of 0.0 Å for C and 0.6 Å for W", "note": "The lattice lengths are the unstrained crystal's, and the bare levels the strained film's.", "bare_work_function_eV": 5.48}, "fit": "8 cells of WC(10-10) on 5 of ZrSiSe(001), with [1-21-3] along [120], in 65.1 Å² and 140 atoms; the film is strained by +0.7% and −1.8% in the plane and +0.3% along its normal", "values": {"work_of_separation_J_per_m2": 0.54, "shortest_distance_across_A": 2.08, "contact_potential_eV": 0.57}, "standard_errors": {}, "definitions": {"work_of_separation_J_per_m2": "The energy to part the interface into two relaxed slabs, with the film still strained.", "shortest_distance_across_A": "The shortest distance between an atom of the substrate and one of the film.", "contact_potential_eV": "The film's work function less the substrate's, on the bare faces that join."}, "search": ["the learned potential PET-MAD, with D3's dispersion, relaxed 32 placings, and has a work of separation of 0.35 J/m² for this one", "ZrSiSe ends, before relaxing and in one cell of its face, in Se, Zr at 1.0 Å", "WC ends, before relaxing and in one cell of its face, in C, W at 0.8 Å, C at 2.5 Å"], "other_endings": [], "bonding": "shortest distance across 2.08 Å (C–Se, the film's atom first); contacts within 1.17 times their covalent radii and 0.7 Å of both atoms' shortest: C–Se 3.1 per nm² at 2.08–2.09 Å, W–Se 3.1 per nm² at 3.01–3.04 Å", "structure": {"cell_A": [[3.61, 7.219, 0.0], [-7.219, 3.61, 0.0], [0.0, 0.0, 43.2]], "symbols": "Se Zr Si Si Zr Se Se Zr Si Si Zr Se Se Zr Si Si Zr Se Se Zr Si Si Zr Se Se Zr Si Si Zr Se Se Zr Si Si Zr Se Se Zr Si Si Zr Se Se Zr Si Si Zr Se Se Zr Si Si Zr Se Se Zr Si Si Zr Se W C W C W C W C W C W C W C W C W C W C W C W C W C W C W C W C W C W C W C W C W C W C W C W C W C W C W C W C W C W C W C W C W C W C W C W C W C W C W C W C", "substrate_atoms": 60, "positions_from_the_learned_potential_A": [[-1.81, 3.61, 7.14], [-3.61, 5.42, 8.27], [-3.61, 3.61, 10.41], [-1.81, 5.41, 10.41], [-1.8, 3.61, 12.56], [-3.61, 5.41, 13.6], [-1.8, 3.61, 15.76], [-3.61, 5.41, 16.8], [-3.61, 3.61, 18.94], [-1.81, 5.41, 18.94], [-1.8, 3.61, 21.09], [-3.61, 5.42, 22.17], [-1.81, 7.22, 7.14], [-3.61, 9.03, 8.27], [-3.61, 7.22, 10.41], [-1.81, 9.02, 10.41], [-1.8, 7.22, 12.56], [-3.61, 9.02, 13.6], [-1.8, 7.22, 15.76], [-3.61, 9.02, 16.8], [-3.61, 7.22, 18.94], [-1.81, 9.02, 18.94], [-1.8, 7.22, 21.09], [-3.61, 9.03, 22.19], [-5.42, 3.61, 7.14], [-0.0, 1.81, 8.27], [3.61, 7.22, 10.41], [-5.42, 5.41, 10.41], [-5.41, 3.61, 12.56], [-0.0, 1.8, 13.6], [-5.41, 3.61, 15.76], [-0.0, 1.8, 16.8], [3.61, 7.22, 18.94], [-5.42, 5.41, 18.94], [-5.41, 3.61, 21.09], [-0.0, 1.8, 22.19], [1.8, 3.61, 7.14], [-0.0, 5.42, 8.27], [-0.0, 3.61, 10.41], [1.8, 5.41, 10.41], [1.8, 3.61, 12.56], [-0.0, 5.41, 13.6], [1.8, 3.61, 15.76], [-0.0, 5.41, 16.8], [-0.0, 3.61, 18.94], [1.8, 5.41, 18.94], [-5.41, 7.22, 21.09], [-0.0, 5.41, 22.18], [1.8, 7.22, 7.14], [-3.61, 1.81, 8.27], [-0.0, 7.22, 10.41], [-1.81, 1.8, 10.41], [1.8, 7.22, 12.56], [-3.61, 1.8, 13.6], [1.8, 7.22, 15.76], [-3.61, 1.8, 16.8], [-0.0, 7.22, 18.94], [-1.81, 1.8, 18.94], [1.8, 7.22, 21.09], [-3.61, 1.81, 22.19], [-1.44, 3.94, 36.06], [0.36, 3.04, 35.32], [-0.09, 4.39, 33.62], [-0.99, 2.59, 32.76], [-1.44, 3.94, 31.08], [0.37, 3.04, 30.24], [-0.08, 4.39, 28.55], [-0.98, 2.59, 27.72], [-1.43, 3.94, 25.99], [0.37, 3.04, 25.4], [0.36, 7.55, 36.06], [2.17, 6.65, 35.32], [1.72, 8.0, 33.62], [0.82, 6.2, 32.76], [0.37, 7.55, 31.08], [2.17, 6.65, 30.24], [1.72, 8.0, 28.55], [0.82, 6.2, 27.72], [0.38, 7.55, 25.98], [2.17, 6.65, 25.37], [-0.54, 1.23, 36.06], [-5.95, 3.94, 35.32], [0.82, 1.69, 33.62], [3.52, 7.1, 32.76], [-0.54, 1.24, 31.08], [-5.95, 3.94, 30.24], [0.82, 1.68, 28.55], [3.53, 7.1, 27.71], [-0.53, 1.23, 25.97], [-5.94, 3.94, 25.36], [-5.05, 5.75, 36.06], [-3.25, 4.84, 35.32], [-3.7, 6.2, 33.62], [-4.6, 4.39, 32.76], [-5.05, 5.75, 31.08], [-3.24, 4.84, 30.24], [-3.69, 6.2, 28.55], [-4.59, 4.39, 27.72], [-5.05, 5.74, 25.98], [-3.24, 4.84, 25.4], [1.26, 4.84, 36.06], [-4.15, 7.55, 35.32], [2.62, 5.3, 33.62], [1.72, 3.49, 32.76], [1.27, 4.84, 31.08], [-4.14, 7.55, 30.24], [2.62, 5.29, 28.54], [1.72, 3.49, 27.73], [1.28, 4.84, 25.98], [-4.14, 7.54, 25.39], [-3.25, 9.35, 36.06], [-1.44, 8.45, 35.32], [-1.89, 9.81, 33.62], [-2.79, 8.0, 32.76], [-3.24, 9.36, 31.08], [-1.44, 8.45, 30.24], [-1.89, 9.81, 28.55], [-2.79, 8.0, 27.72], [-3.24, 9.36, 25.97], [-1.44, 8.45, 25.39], [-4.15, 3.04, 36.06], [-2.35, 2.13, 35.32], [-2.79, 3.49, 33.62], [-0.09, 8.9, 32.76], [-4.15, 3.04, 31.08], [-2.34, 2.14, 30.24], [-2.79, 3.49, 28.55], [-0.08, 8.9, 27.73], [-4.15, 3.04, 25.98], [-2.34, 2.13, 25.4], [-2.34, 6.65, 36.06], [-0.54, 5.74, 35.32], [-0.99, 7.1, 33.62], [-1.89, 5.29, 32.76], [-2.34, 6.65, 31.08], [-0.53, 5.75, 30.24], [-0.99, 7.1, 28.55], [-1.89, 5.29, 27.73], [-2.34, 6.65, 25.98], [-0.54, 5.74, 25.4]], "relaxed_positions_A": [[-1.81, 3.61, 7.14], [-3.61, 5.42, 8.27], [-3.61, 3.61, 10.41], [-1.81, 5.41, 10.41], [-1.8, 3.61, 12.56], [-3.61, 5.41, 13.6], [-1.8, 3.61, 15.76], [-3.61, 5.41, 16.8], [-3.61, 3.61, 18.95], [-1.81, 5.41, 18.96], [-1.8, 3.57, 21.05], [-3.54, 5.33, 22.26], [-1.81, 7.22, 7.14], [-3.61, 9.03, 8.27], [-3.61, 7.22, 10.41], [-1.81, 9.02, 10.41], [-1.8, 7.22, 12.56], [-3.61, 9.02, 13.6], [-1.8, 7.22, 15.76], [-3.61, 9.02, 16.8], [-3.62, 7.21, 18.96], [-1.81, 9.03, 18.94], [-1.81, 7.25, 21.06], [-3.59, 9.04, 22.12], [-5.42, 3.61, 7.14], [-0.0, 1.81, 8.27], [3.61, 7.22, 10.41], [-5.42, 5.41, 10.41], [-5.41, 3.61, 12.56], [0.0, 1.8, 13.6], [-5.41, 3.61, 15.76], [0.0, 1.8, 16.8], [3.61, 7.22, 18.94], [-5.41, 5.42, 18.96], [-5.43, 3.6, 21.08], [-0.02, 1.78, 22.11], [1.8, 3.61, 7.14], [-0.0, 5.42, 8.27], [-0.0, 3.61, 10.41], [1.8, 5.41, 10.41], [1.8, 3.61, 12.56], [0.0, 5.41, 13.6], [1.8, 3.61, 15.76], [0.0, 5.41, 16.8], [0.01, 3.61, 18.96], [1.8, 5.41, 18.97], [-5.42, 7.21, 21.12], [-0.08, 5.47, 22.26], [1.8, 7.22, 7.14], [-3.61, 1.81, 8.27], [-0.0, 7.22, 10.41], [-1.81, 1.8, 10.41], [1.8, 7.22, 12.56], [-3.61, 1.8, 13.6], [1.8, 7.22, 15.76], [-3.61, 1.8, 16.8], [-0.0, 7.21, 18.95], [-1.81, 1.8, 18.93], [1.81, 7.21, 21.08], [-3.61, 1.8, 22.05], [-1.37, 4.02, 35.15], [0.43, 3.12, 34.4], [-0.02, 4.47, 32.7], [-0.92, 2.67, 31.84], [-1.37, 4.02, 30.17], [0.44, 3.12, 29.32], [-0.02, 4.47, 27.65], [-0.92, 2.66, 26.82], [-1.37, 4.0, 25.11], [0.44, 3.15, 24.57], [0.43, 7.63, 35.15], [2.23, 6.73, 34.4], [1.79, 8.08, 32.7], [0.88, 6.27, 31.84], [0.43, 7.63, 30.17], [2.24, 6.73, 29.32], [1.79, 8.08, 27.64], [0.88, 6.29, 26.79], [0.46, 7.63, 25.11], [2.2, 6.74, 24.39], [-0.47, 1.31, 35.15], [-5.89, 4.02, 34.4], [0.88, 1.76, 32.7], [3.59, 7.18, 31.84], [-0.47, 1.31, 30.17], [-5.88, 4.02, 29.32], [0.89, 1.76, 27.65], [3.59, 7.18, 26.78], [-0.46, 1.31, 25.08], [-5.84, 4.01, 24.39], [-4.98, 5.82, 35.15], [-3.18, 4.92, 34.4], [-3.63, 6.28, 32.7], [-4.53, 4.47, 31.84], [-4.98, 5.83, 30.17], [-3.17, 4.92, 29.32], [-3.62, 6.27, 27.65], [-4.52, 4.46, 26.79], [-4.99, 5.84, 25.14], [-3.19, 4.97, 24.29], [1.33, 4.92, 35.15], [-4.08, 7.63, 34.4], [2.69, 5.37, 32.7], [1.79, 3.57, 31.84], [1.34, 4.92, 30.17], [-4.08, 7.63, 29.32], [2.69, 5.38, 27.65], [1.79, 3.57, 26.84], [1.36, 4.91, 25.14], [-4.08, 7.6, 24.56], [-3.18, 9.43, 35.15], [-1.37, 8.53, 34.4], [-1.82, 9.89, 32.7], [-2.73, 8.08, 31.84], [-3.18, 9.44, 30.17], [-1.37, 8.53, 29.32], [-1.82, 9.89, 27.64], [-2.73, 8.08, 26.82], [-3.18, 9.44, 25.07], [-1.37, 8.49, 24.54], [-4.08, 3.12, 35.15], [-2.28, 2.21, 34.4], [-2.73, 3.57, 32.7], [-0.02, 8.98, 31.84], [-4.08, 3.12, 30.17], [-2.27, 2.21, 29.32], [-2.72, 3.57, 27.64], [-0.02, 8.98, 26.82], [-4.1, 3.12, 25.1], [-2.27, 2.26, 24.55], [-2.28, 6.73, 35.15], [-0.47, 5.82, 34.4], [-0.92, 7.18, 32.7], [-1.82, 5.37, 31.84], [-2.27, 6.73, 30.17], [-0.47, 5.82, 29.32], [-0.92, 7.18, 27.64], [-1.82, 5.37, 26.78], [-2.26, 6.75, 25.11], [-0.44, 5.78, 24.29]], "largest_force_eV_per_A": 0.023}, "notes_on_the_results": {"warnings": ["ZrSiSe has few states at its Fermi level, which its faces, strain or doping can therefore move, and it's calculated without spin–orbit coupling."]}, "run_times": ["structure search with the learned potential PET-MAD and D3 (140 atoms): 199 s on 16 vCPUs (AMD EPYC).", "r²SCAN+rVV10 relaxation of a slab in our DFT code, 4 runs (60 to 140 atoms): 45 to 1,435 s each on 16 vCPUs (Intel Xeon).", "r²SCAN+rVV10 single point of a slab in our DFT code (140 atoms): 338 s on 60 vCPUs (Intel Xeon).", "r²SCAN+rVV10 single point of a slab in our DFT code, 2 runs (60 to 80 atoms): 265 to 281 s each on 16 vCPUs (Intel Xeon)."]}